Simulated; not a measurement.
{"formula": "NaAlSi2O6", "space_group": "C2/c", "property": "Seebeck coefficient against doping and temperature", "of": {"carriers": "electrons"}, "method": {"name": "Boltzmann equation at a constant relaxation time, on r²SCAN's bands with spin–orbit coupling", "program": "The DFT code and BoltzTraP2 26.3.1", "known_error": "In our only tests with gaps over 1 eV in r²SCAN, on three oxides and TiCoSb, whose gaps reach 2.2 eV, it fell short of all 14 measured coefficients, typically by a third."}, "notes": ["BoltzTraP2 interpolated the bands from 156 k-points that symmetry leaves distinct, and misses further points near the edges by about 1 meV.", "Each mass is that of one parabolic band with as many electrons and the same conductivity or Seebeck coefficient.", "The values without an axis are for grains of all orientations side by side. In so low a symmetry the axes are the conductivity's principal ones, which are found anew at each doping and temperature.", "While one sign of carrier conducts, the coefficient depends on how the relaxation time changes with energy, and not on its length. The second set of values has scattering in proportion to the density of states, which in doped crystals missed measurements by more, nearly always falling short, and sometimes had the wrong sign.", "The highest power factor is sought among the dopings of 10¹⁷ to 10²¹ per cm³ that give the coefficient the carriers' own sign, and leave the Fermi level within 0.5 eV of the gap.", "Doping only moves the Fermi level in the static crystal's bands, which is crude at 10²¹ per cm³. Phonon drag and polarons are left out, and whether the crystal can be so doped or so heated isn't calculated.", "The remaining notes are on the crystal's structure and ground state.", "The gap in r²SCAN is typically 20 to 30% too narrow, by our tests."], "caution": "Some of these results are doubtful; see the notes after them.", "structure": {"cell": {"a": 9.431, "b": 8.562, "c": 5.228, "beta": 107.63}, "sites": [["Na", "4e", 0, 0.1995, 0.25], ["Al", "4e", 0, 0.5936, 0.25], ["Si", "8f", 0.2093, 0.0936, 0.7716], ["O", "8f", 0.1092, 0.4237, 0.1284], ["O", "8f", 0.1385, 0.2635, 0.7055], ["O", "8f", 0.1463, 0.0075, 0.9935]], "relaxed_in": "r²SCAN", "starting_structure": "a measured one from the Crystallography Open Database"}, "values": {"net_doping_per_cm3": [1e+18, 1e+19, 1e+20, 1e+21], "seebeck_coefficient_microvolt_per_K": {"300 K": [-388, -199, -61, null], "600 K": [-478, -283, -113, null], "900 K": [-531, -335, -153, null]}, "seebeck_coefficient_with_scattering_by_density_of_states_microvolt_per_K": {"300 K": [-339, -157, -39, null], "600 K": [-430, -237, -79, null], "900 K": [-482, -287, -112, null]}, "seebeck_coefficient_by_axis_microvolt_per_K": {"best conducting": {"300 K": [-388, -199, -61, null], "600 K": [-478, -283, -113, null], "900 K": [-531, -335, -153, null]}, "second": {"300 K": [-388, -199, -61, null], "600 K": [-478, -283, -113, null], "900 K": [-531, -335, -153, null]}, "third": {"300 K": [-388, -198, -61, null], "600 K": [-478, -283, -113, null], "900 K": [-531, -334, -153, null]}}, "conductivity_over_relaxation_time_1e18_per_ohm_m_s": {"300 K": [0.063, 0.63, 6.1, null], "600 K": [0.062, 0.62, 6.0, null], "900 K": [0.06, 0.6, 5.9, null]}, "conductivity_over_relaxation_time_by_axis_1e18_per_ohm_m_s": {"best conducting": {"300 K": [0.063, 0.63, 6.1, null], "600 K": [0.062, 0.62, 6.0, null], "900 K": [0.061, 0.61, 5.9, null]}, "second": {"300 K": [0.063, 0.63, 6.0, null], "600 K": [0.062, 0.61, 6.0, null], "900 K": [0.06, 0.6, 5.9, null]}, "third": {"300 K": [0.063, 0.63, 6.0, null], "600 K": [0.062, 0.61, 5.9, null], "900 K": [0.06, 0.6, 5.8, null]}}, "fermi_level_above_the_conduction_band_bottom_eV": {"300 K": [-0.05, 0.02, 0.17, null], "600 K": [-0.16, -0.03, 0.16, null], "900 K": [-0.28, -0.1, 0.14, null]}, "conductivity_mass_in_electron_masses": {"300 K": [0.45, 0.45, 0.47, null], "600 K": [0.46, 0.46, 0.47, null], "900 K": [0.47, 0.47, 0.48, null]}, "seebeck_mass_in_electron_masses": {"300 K": [0.44, 0.44, 0.45, null], "600 K": [0.44, 0.44, 0.45, null], "900 K": [0.45, 0.45, 0.45, null]}, "highest_power_factor_over_relaxation_time_1e10_W_per_m_K2_s": {"300 K": 2.8, "600 K": 7.7, "900 K": 14}, "doping_at_that_power_factor_per_cm3": {"300 K": 3e+19, "600 K": 7e+19, "900 K": 1e+20}, "seebeck_coefficient_at_that_power_factor_microvolt_per_K": {"300 K": -130, "600 K": -132, "900 K": -135}, "gap_of_these_bands_eV": 6.35}, "ground_state": {"method": "r²SCAN", "program": "dft", "energy_above_hull_meV_per_atom": 0, "magnetic_order": "none"}, "notes_on_the_results": {"notes": ["The bands have a gap of 6.35 eV, against a gap of 6.35 eV without spin–orbit coupling.", "Within 0.3 eV of their bottom, the conduction bands have minima at Γ (one valley).", "A null Seebeck coefficient at one doping is where the Fermi level would lie over 0.5 eV beyond the gap, which wasn't calculated.", "The remaining notes are on the crystal's structure and ground state.", "Learned potentials relaxed some other structures of this formula and put them higher, and DFT didn't calculate them, so one may still be lower."]}, "run_times": {"this_property": ["r²SCAN+SOC single point with band energies, 3 runs (20 atoms, 48 k-points): from 14 s (bands at 42 k-points) to 19 s (bands at 78 k-points) on 16 vCPUs (AMD EPYC), summing to 52 s.", "BoltzTraP2, band interpolation and Boltzmann transport (20 atoms, 11 bands, 156 irreducible k-points): 7 s on 4 vCPUs (AMD EPYC).", "BoltzTraP2, band interpolation and search for valleys (20 atoms, 11 bands, 156 irreducible k-points): 3 s on 4 vCPUs (AMD EPYC).", "Together these used 15 vCPU-minutes."]}}